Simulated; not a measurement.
{"formula": "BiIn2GaI6", "space_group": "R3", "property": "relaxed structure and formation energy", "method": {"name": "r²SCAN+rVV10", "program": "dft"}, "notes": ["A learned potential took the relaxation's first steps, and DFT finished it. No distortion of lower symmetry was looked for, except any that an order of spins or orbitals brings, so the crystal may be unstable against one.", "The values with spin–orbit coupling rest on a further run, with no atom moved. All the others leave it out. In our tests on four compounds of Pb, formation energies lay 0.12 eV per atom below measured enthalpies on average without the coupling, and 0.03 below with it.", "The hull is built from a list of measured and predicted phases of these elements, in the same method. Most of those were relaxed by a learned potential and then loosely by DFT, which in a few left the potential's cell as it was.", "Without spin–orbit coupling, which lowers free atoms of Tl, Pb, Bi and Po, the cohesive energy is too high.", "A label such as In1 counts that element's sites, in the structure's order.", "Our list of phases has no other structure of this formula, so none was compared.", "Its two gaps alone don't show whether spin–orbit coupling has inverted the bands.", "Without spin–orbit coupling, the gap in r²SCAN+rVV10 of a compound of Pb, Bi or Po can be far wider than the real one, as it is in PbTe and Bi₂Te₃.", "With spin–orbit coupling a gap in r²SCAN+rVV10 is usually too narrow, unless the bands are inverted, so it needn't be nearer the real one than the gap without."], "values": {"formation_energy_eV_per_atom": -0.42, "energy_above_hull_meV_per_atom": 97, "cohesive_energy_eV_per_atom": 2.38, "band_gap_eV": 1.17, "gap_is_direct": true, "least_direct_gap_eV": 1.17, "density_g_per_cm3": 4.94, "volume_Å3_per_atom": 42.66, "magnetic_order": "none", "formation_energy_with_spin_orbit_eV_per_atom": -0.382, "band_gap_with_spin_orbit_eV": 0.3, "least_direct_gap_with_spin_orbit_eV": 0.3, "dimensions_of_bonding": 3, "is_polar": true, "nearest_neighbours_Å": {"Bi–I": 3.08, "Ga–I": 3.1, "In–I": 3.48}, "neighbours": {"Bi": "6 I at 3.08 Å [BiI₆ octahedron]", "In1": "6 I (3 at 3.49 and 3 at 3.52 Å)", "In2": "6 I (3 at 3.48 and 3 at 3.53 Å)", "Ga": "6 I (3 at 3.10 and 3 at 3.16 Å) [GaI₆ octahedron, angles 88 to 96°]", "I1": "1 Bi at 3.08 Å, 1 Ga at 3.10 Å (Bi–I–Ga 147°) and 2 In at 3.49 and 3.53 Å", "I2": "1 Bi at 3.08 Å, 1 Ga at 3.16 Å and 2 In at 3.48 and 3.52 Å"}, "lowest_mixture_of_other_formulas": [{"formula": "InGaI3", "space_group": "P2_1/c", "share_of_atoms": 0.5, "formation_energy_eV_per_atom": -0.542, "structure_is_from": "OQMD"}, {"formula": "InI3", "space_group": "C2/m", "share_of_atoms": 0.4, "formation_energy_eV_per_atom": -0.614, "structure_is_by_analogy": true}, {"formula": "Bi", "share_of_atoms": 0.1}], "energy_above_that_mixture_meV_per_atom": 97}, "structure": {"cell": {"a": 8.37, "c": 21.096}, "sites": [["Bi", "3a", 0, 0, 0], ["In", "3a", 0, 0, 0.2047], ["In", "3a", 0, 0, 0.6991], ["Ga", "3a", 0, 0, 0.4968], ["I", "9b", 0.0139, 0.6087, 0.7544], ["I", "9b", 0.0689, 0.3312, 0.586]], "relaxed_in": "r²SCAN+rVV10", "before_relaxation": {"source": "a calculated one from the Alexandria database", "space_group": "R3", "cell": {"a": 8.453, "c": 22.08}, "sites": [["Bi", "3a", 0, 0, 0], ["In", "3a", 0, 0, 0.1971], ["In", "3a", 0, 0, 0.6941], ["Ga", "3a", 0, 0, 0.497], ["I", "9b", 0.0167, 0.6117, 0.7529], ["I", "9b", 0.0671, 0.3336, 0.5877]]}}, "notes_on_the_results": {"notes": ["Through its 6 I, Bi shares a face with 1 In, edges with 3 In, and corners with 3 In and 6 Ga. Through its 6 I, In1 shares a face with 1 Bi, edges with 3 Ga, and corners with 3 Bi and 6 In (In–I–In 115 to 119°). Through its 6 I, In2 shares a face with 1 Ga, edges with 3 Bi, and corners with 6 In (In–I–In 115 to 119°) and 3 Ga. Through its 6 I, Ga shares a face with 1 In, edges with 3 In, and corners with 6 Bi and 3 In.", "The formation energy is relative to rhombohedral Bi, fcc In, α-Ga and solid I₂.", "No moments survive from a start with parallel spins.", "The band gap is direct, at Γ."], "on_the_method": {"known_error": "On compounds with a large volume per atom in our tests, it missed measured formation enthalpies by 0.06 eV per atom and volumes by 1.7% on average. Its competing phases and elements may have used any of our builds. Put on one zero, their energies agreed within 0.13 meV per atom in nine of ten, but about one magnetic run in fifty ended in another state."}}, "run_times": {"relaxation_and_ground_state": ["The learned potential PET-MAD, first guess at the structure, which DFT may not use (10 atoms): 14 s on 4 vCPUs (AMD EPYC).", "r²SCAN+rVV10 single point, 2 runs (10 atoms): 14 s (16 k-points) and 29 s (3×3×3 k-mesh, spin-polarised) on 4 vCPUs (Intel Xeon).", "r²SCAN+rVV10 relaxation, 2 runs (10 atoms): 10 s (98 k-points, 2 steps) and 27 s (3×3×3 k-mesh, 8 steps) on 16 vCPUs.", "r²SCAN+rVV10 single point with band energies (10 atoms, 3×3×3 k-mesh, bands at 43 k-points): 19 s on 16 vCPUs (Intel Xeon).", "r²SCAN+rVV10 single point with band energies (10 atoms, 3×3×3 k-mesh, bands at 3 k-points): 24 s on 4 vCPUs (Intel Xeon).", "r²SCAN+rVV10+SOC single point with band energies, 2 runs (10 atoms, 16 k-points): 15 s (bands at 8 k-points) and 20 s (with a search for the band edges over many further k-points) on 16 vCPUs.", "Together these used 30 vCPU-minutes."]}}